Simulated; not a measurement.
{"fragment": "AlCp", "formula": "AlC5H5", "abbreviations": {"Cp": "cyclopentadienyl, C5H5"}, "face": "RuAl(100)", "about": "Part of a network of reactions for the thermal atomic layer deposition of RuAl on itself. The slab was cut from the crystal at rev-vdW-DF2's lattice (a = 2.993 Å), and is 8.8 Å thick, with its lowest 57% of atoms held and Al outermost. In rev-vdW-DF2 it had the lowest surface energy of 8 endings of 5 low-index faces that aren't polar, each in its smallest cell, at chemical potentials midway between those of the film's equilibria with its two neighbouring solids. In rev-vdW-DF2's tests of this slab with Cl, CO and an adatom, a finer k-mesh than the energies' moved an energy of adsorption by up to 0.02 eV (0.9%), a wider cell (where the site was the same) by 0.02 eV (0.9%), and more held layers by 0.02 eV (1.2%), where the percentages are of those energies' mean size.", "method": "Plane-wave PAW DFT. rev-vdW-DF2 made the structures and vibrations, from starts that learned potentials proposed, and r²SCAN+rVV10, optB88-vdW and RPBE are single points on those structures. optB88-vdW is close kin to rev-vdW-DF2, so their agreement shows little, and RPBE has no dispersion, so it binds large fragments too weakly. A star marks what is adsorbed. Each fragment is alone in its cell on a clean face, where a film that grows is crowded and rough. Energies are electronic, with no zero-point energy unless they say so. The slab is Al48Ru36, with its lowest 48 atoms held, in a cell of 1.07 nm² by 27.5 Å, with a dipole correction. Its k-mesh is 2×2 shifted for structures and 3×3 for energies, which are extrapolated from a Gaussian smearing of 0.2 eV. Each energy had a search for lower electronic states. rev-vdW-DF2's also tested for a magnet, and the other methods have spin only where it found one. Free molecules and solids were relaxed in rev-vdW-DF2 too, in cells and meshes of their own, and each method has one cutoff for them and the slab. Atoms count as bonded within 1.22 times the sum of their covalent radii plus 0.1 Å, and hollows of different stacking aren't told apart. Wavenumbers are with the slab held still, so by the reduced mass the stretch of a bond to one of its atoms is too low, by up to about half where that atom is much the lighter.", "search": "The learned potential PET-MAD relaxed 112 starts, which were made by docking it at random sites. It then tried 96 changes to the lowest. Another learned potential relaxed 144 more starts. DFT relaxed 6 of the proposed structures.", "known_errors": ["Against 9 binding energies of H, O and small molecules on Ru, Rh and Ir, derived from measurements, the mean absolute error was 0.33 eV (29% of the mean size) in rev-vdW-DF2, 0.49 (43%) in r²SCAN+rVV10, 0.33 (29%) in optB88-vdW and 0.29 (25%) in RPBE. In rev-vdW-DF2, all of them were too strong. RPBE's error is mostly that of NH₃ and two alkanes, which it binds too weakly or not at all. In rev-vdW-DF2, 7 differences between them of over 0.2 eV (0.61 on average) were 25% off, and 100% had the right sign. So rev-vdW-DF2 missed our pass mark (0.2 eV and 25%, with differences under 50% off and 85% right in sign). Trends between faces are barely tested. No measured case had a halogen, a precursor or a large ligand, or was on Mo or a compound.", "In all 26 whole reactions that were checked against tabulated enthalpies (of metal halides, carbonyls and RuO₄), all four methods put the way from the gaseous precursor to the film too far uphill, by a mean 1.6 to 1.9 eV a molecule (47% to 57% of the mean size). Their spread doesn't show this error, and how it's shared among the steps is unknown.", "A random 75 early fragments were searched again, about three times as hard and from another seed. In rev-vdW-DF2 that found a state over 0.1 eV lower (3% of a mean formation energy) in 6 of them, by at most 0.8 eV. The larger ones among them had had about 50 to 65 starts on PET-MAD, where later ones have 112."], "adsorption_energy_eV": {"reaction": "AlCp(g) → Al(Cp)*", "rev-vdW-DF2": -0.88, "r²SCAN+rVV10": -0.99, "optB88-vdW": -0.91, "RPBE": -0.42, "range": "0.57 eV, 71% of their mean size (0.11 eV without RPBE)", "signs": "agree"}, "formation_energy_eV": {"reaction": "Al(solid) + 5 CH4(g) → Al(Cp)* + 7.5 H2(g)", "rev-vdW-DF2": 5.84, "r²SCAN+rVV10": 6.76, "optB88-vdW": 5.68, "RPBE": 6.8, "range": "1.12 eV, 18% of their mean size (1.08 eV without RPBE)", "signs": "agree"}, "desorption": {"about": "Whole, by detailed balance with an ideal gas, assuming that every collision sticks with no barrier, on 15 sites a nm². It may react sooner. The adsorbate's atoms vibrate harmonically on a rigid slab, with imaginary modes and those under 50 cm⁻¹ raised to that, which understates the entropy of what is loosely bound.", "°C": [200, 300, 400], "rev-vdW-DF2_zero_point_change_on_adsorbing_eV": 0.02, "free_energy_of_adsorption_at_10_Pa_eV": {"rev-vdW-DF2": [0.28, 0.51, 0.73], "r²SCAN+rVV10": [0.18, 0.4, 0.63], "optB88-vdW": [0.26, 0.49, 0.71], "RPBE": [0.74, 0.97, 1.19]}, "log10_rate_constant_per_s": {"rev-vdW-DF2": [6.9, 8.4, 9.3], "r²SCAN+rVV10": [5.8, 7.4, 8.5], "optB88-vdW": [6.7, 8.2, 9.2], "RPBE": [11.8, 12.4, 12.8], "range": [6.0, 5.0, 4.3], "range_without_RPBE": [1.1, 1.0, 0.8]}}, "in_rev-vdW-DF2": {"bonded": "Al to 1 Al", "bonds_to_the_slab_Å": {"Al1–Al(s)": [2.66]}, "own_bonds_Å": {"Al1–C2": 2.32, "Al1–C4": 2.3, "C2–C4": 1.42, "Al1–C6": 2.3, "C4–C6": 1.42, "Al1–C8": 2.31, "C6–C8": 1.42, "Al1–C10": 2.32, "C2–C10": 1.42, "C8–C10": 1.42}, "bader_charge_e": -0.13, "bader_charges_e": {"Al1": 0.66, "C2": -0.21, "C4": -0.21, "C6": -0.22, "C8": -0.21, "C10": -0.2}, "work_function_eV": {"clean": 3.36, "with_it": 2.88}, "largest_move_of_a_slab_atom_Å": 0.1, "wavenumbers_cm-1": "18 25 38 68 78 94 233 234 394 568 576 782 784 805 835 836 872 877 1002 1002 1051 1053 1115 1245 1344 1345 1418 1419 3112 3129 3136 3142 3153", "poses_and_their_eV_above_it_on_the_structures_mesh": [["Al to 1 Al", 0.0], ["Al to 4 Al and 1 Ru", 0.04]], "structure_Å": "Al1 0.00 0.00 2.69; C2 -0.89 -0.54 4.76; H3 -0.87 -1.57 5.12; C4 -1.92 0.05 3.96; H5 -2.82 -0.45 3.61; C6 -1.54 1.39 3.68; H7 -2.11 2.10 3.09; C8 -0.28 1.63 4.30; H9 0.29 2.55 4.25; C10 0.12 0.44 4.97; H11 1.05 0.29 5.51; Al(s) 0.51 -0.33 0.10"}, "run_times": ["a search for a fragment's poses with the learned potential PET-MAD (95 atoms): 685 s on 16 vCPUs (AMD EPYC).", "relaxations with a learned potential, and not DFT (95 atoms): 14 s on one shared H100.", "rev-vdW-DF2 relaxation of a slab, 7 runs (84 to 95 atoms): 28 to 514 s each on 16 vCPUs (AMD EPYC, Intel Xeon).", "rev-vdW-DF2 single point on a slab, with a search for lower electronic states, 3 runs (84 to 95 atoms): 16 to 328 s each on 16 vCPUs (AMD EPYC).", "r²SCAN+rVV10 single point on a slab, with a search for lower electronic states, 2 runs (84 to 95 atoms): 105 to 185 s each on 16 vCPUs (AMD EPYC).", "optB88-vdW single point on a slab, with a search for lower electronic states, 2 runs (84 to 95 atoms): 30 to 63 s each on 16 vCPUs (AMD EPYC).", "RPBE single point on a slab, with a search for lower electronic states, 2 runs (84 to 95 atoms): 25 to 50 s each on 16 vCPUs (AMD EPYC).", "rev-vdW-DF2 force constants of an adsorbate by finite differences in the DFT code, 2 runs (95 atoms): 559 to 774 s each on 16 vCPUs (AMD EPYC)."]}